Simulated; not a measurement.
{"material": "amorphous Ge₆₉Bi₂₄Al₇ oxide", "family": "optical oxide films and glasses", "design": {"base": "Ge", "second": "Al", "second_percent": 7, "third": "Bi", "third_percent": 24, "fourth": null, "fourth_percent": 0}, "nominal_atomic_percent": {"Al": 2.46, "Bi": 8.44, "Ge": 24.25, "O": 64.85}, "method": "One cell of this glass, which learned potentials quenched from the melt and DFT then relaxed. One cell's values scatter about the glass's. Springs kept the hot anions from pairing. So fast a quench leaves more disorder than a real glass has, and the composition may really crystallise or unmix. VASP then calculated the cells in r²SCAN+rVV10 at one k-point, without spin. A cell counts as relaxed if no force is over 0.15 eV/Å. A learned potential proposes how the ions follow a strain or a field, and directions in which it slides are pinned. That can leave one cell's modulus a fifth too high. The moduli are Voigt's averages, an upper bound. Neighbours are counted within 1.32 times the cation's usual distance to its three nearest anions, and their means are over the cations. The mean bond length averages each kind of bond's median. The formation energy is from the elements' crystals and molecules, whose runs had their own cutoff and k-meshes, with no correction. The electrons' responses are plain r²SCAN's. ε∞ and the Born charges are from our DFT code, by perturbation theory on a 3×3×3 mesh, and the ions' part of κ from its r²SCAN+rVV10 forces at one k-point. For the charges and the ions' part, our DFT code first relaxed each cell's atoms and volume again, in r²SCAN+rVV10. ε∞, the other values and any relaxed structure shown are of the cells as VASP had relaxed them. The spectrum is VASP's, of independent electrons on a 2×2×2 mesh, with the empty bands raised by HSE06's shift. Tauc's line is fitted where α is 30,000 to 200,000 per cm, and no gap is given where it ends well below the cells' lowest transitions. The index is at 633 nm, from our DFT code's ε∞, with that spectrum's dispersion.", "check_against_measurements": {"summary": "Against measurements on dense films and bulk glasses of oxides and oxynitrides, this method's mean error, and its root-mean-square error in a change, were: density 1% low and 5% (45 cases); Young's modulus 18% low and 21% (29 cases); index 1% high and 3% (34 cases); dielectric constant κ 3% low and 37% (76 cases); Tauc gap 13% low and 23% (31 cases, and 1 with no value). Over amorphous materials of all sorts, they were 1% high and 2% for 50 bond lengths, and 1% high and 13% for 53 coordination numbers. No formation energy or thermal conductivity was compared. Those cases had ε∞, the Born charges and the forces from VASP, so the index and κ with our DFT code's haven't been compared with measurements.", "properties": {"density": {"bar": "met", "least_change_taken_as_resolved": "12%"}, "Young's modulus": {"bar": "missed, with an error in a change of 21% (23% among films), against a bar of 11% and 64% for predicting no change", "least_change_taken_as_resolved": "26%"}, "refractive index": {"bar": "missed, with an error in a change of 4.1% among films, against a bar of 3.5% and 19% for predicting no change", "least_change_taken_as_resolved": "7%"}, "dielectric constant κ": {"bar": "missed, with an error in a change of 37% (45% among films), against a bar of 15% and 90% for predicting no change", "least_change_taken_as_resolved": "57%"}, "Tauc gap": {"bar": "missed, with an error in a change of 23%, against a bar of 9% and 39% for predicting no change", "least_change_taken_as_resolved": "26%"}, "mean bond length": {"bar": "missed, with an error in a change of 2.7% among films, against a bar of 2% and 22% for predicting no change", "least_change_taken_as_resolved": "4%"}, "mean coordination number": {"bar": "missed, with an error in a change of 13% (15% among films), against a bar of 10% and 69% for predicting no change", "least_change_taken_as_resolved": "17%"}}}, "atoms_in_the_cell": {"Al": 2, "Bi": 8, "Ge": 24, "O": 63}, "density_g_per_cm3": 5.47, "youngs_modulus_gpa": 53.517, "mean_coordination": 4.676, "mean_bond_length_angstrom": 1.96, "formation_energy_ev_per_atom": -1.736, "static_dielectric_constant": 13.046, "refractive_index": 1.934, "tauc_gap_ev": 4.365, "bulk_modulus_gpa": 43.796, "shear_modulus_gpa": 20.642, "electronic_dielectric_constant": 3.607, "hse06_gap_between_levels_at_gamma_ev": 4.044, "failures": [], "structure_from_the_learned_potential": {"cubic_cell_side_angstrom": 11.165, "positions_angstrom": {"Al": [[1.739, 10.124, 6.593], [7.06, 9.185, 10.586]], "Bi": [[2.945, 2.65, 0.129], [10.663, 3.904, 6.317], [7.905, 10.767, 4.831], [10.126, 3.739, 10.066], [4.219, 4.672, 6.887], [6.336, 7.625, 2.844], [11.052, 9.216, 3.812], [10.721, 1.639, 2.871]], "Ge": [[1.897, 10.316, 9.489], [2.239, 3.678, 4.264], [8.936, 7.124, 5.549], [2.806, 7.975, 2.868], [7.684, 6.021, 0.199], [2.602, 10.814, 1.37], [6.458, 3.118, 10.361], [8.202, 0.82, 0.385], [0.412, 4.765, 1.895], [10.086, 9.822, 10.427], [10.463, 8.895, 7.47], [6.102, 7.4, 6.686], [1.819, 5.679, 9.657], [8.272, 10.942, 8.344], [3.88, 7.785, 8.999], [5.805, 10.717, 1.839], [8.66, 5.35, 3.289], [4.227, 6.153, 0.555], [10.829, 7.079, 0.156], [7.466, 2.855, 7.563], [4.397, 9.511, 5.287], [2.034, 2.008, 7.876], [7.595, 2.9, 4.62], [3.382, 1.166, 5.161]], "O": [[4.136, 7.515, 10.696], [9.849, 8.604, 9.176], [7.569, 1.759, 10.176], [2.138, 0.255, 8.057], [8.43, 10.208, 0.188], [0.379, 2.335, 7.579], [0.969, 9.342, 8.103], [6.975, 10.061, 9.079], [2.367, 9.086, 1.562], [0.759, 2.929, 4.757], [1.586, 7.711, 4.007], [5.992, 8.892, 5.744], [0.378, 6.49, 1.67], [9.589, 0.184, 9.46], [0.587, 4.722, 8.942], [3.029, 5.045, 10.916], [9.704, 5.713, 4.705], [7.766, 7.024, 6.896], [7.44, 7.502, 10.555], [5.032, 3.041, 0.113], [4.161, 0.096, 2.138], [5.892, 5.785, 0.897], [9.126, 8.544, 4.482], [1.371, 0.591, 2.146], [9.262, 2.705, 5.165], [1.097, 7.136, 10.289], [9.717, 11.133, 3.674], [5.827, 9.434, 0.653], [3.292, 2.244, 6.62], [9.084, 10.026, 7.063], [3.694, 6.61, 2.165], [2.951, 6.332, 8.413], [5.447, 7.587, 8.298], [1.928, 4.349, 2.676], [7.464, 4.067, 3.332], [10.239, 8.612, 0.635], [9.639, 5.838, 10.806], [6.15, 3.375, 8.64], [7.477, 6.58, 4.297], [3.357, 9.399, 9.169], [0.192, 9.599, 5.869], [5.072, 6.263, 5.867], [9.62, 1.599, 0.952], [0.596, 10.378, 10.651], [3.474, 2.436, 3.958], [0.622, 3.848, 0.41], [3.185, 9.101, 6.416], [2.745, 4.852, 5.437], [6.681, 3.444, 6.074], [8.963, 3.66, 7.937], [7.69, 4.337, 10.792], [7.63, 1.109, 7.354], [2.013, 0.137, 5.254], [10.298, 7.309, 6.722], [6.708, 9.863, 3.14], [4.237, 8.702, 3.704], [2.845, 0.214, 10.838], [6.759, 0.931, 1.376], [2.761, 2.867, 9.21], [4.763, 0.072, 5.163], [8.24, 6.417, 1.872], [7.033, 1.394, 4.066], [10.003, 4.309, 2.519]]}}, "structure_relaxed_by_dft": {"cubic_cell_side_angstrom": 11.077, "positions_angstrom": {"Al": [[1.822, 9.987, 6.625], [6.927, 9.079, 10.523]], "Bi": [[2.826, 2.663, 0.194], [10.561, 3.831, 6.241], [7.824, 10.686, 4.8], [9.984, 3.667, 9.962], [4.135, 4.648, 6.835], [6.231, 7.559, 2.825], [11.043, 9.261, 3.833], [10.539, 1.714, 2.813]], "Ge": [[1.915, 10.23, 9.484], [2.232, 3.581, 4.219], [8.958, 7.066, 5.527], [2.743, 7.879, 2.884], [7.665, 5.999, 0.203], [2.593, 10.766, 1.444], [6.318, 3.184, 10.261], [8.139, 0.824, 0.166], [0.44, 4.715, 1.848], [9.971, 9.761, 10.428], [10.428, 8.837, 7.469], [6.125, 7.236, 6.574], [1.78, 5.641, 9.53], [8.094, 10.855, 8.271], [3.866, 7.74, 8.839], [5.791, 10.664, 1.834], [8.599, 5.347, 3.273], [4.207, 6.071, 0.534], [10.782, 7.052, 0.158], [7.315, 2.837, 7.484], [4.412, 9.398, 5.31], [2.003, 1.976, 7.829], [7.471, 2.865, 4.505], [3.469, 1.118, 5.135]], "O": [[4.163, 7.387, 10.529], [9.777, 8.559, 9.164], [7.379, 1.813, 9.952], [2.151, 0.223, 8.006], [8.319, 10.074, 0.232], [0.333, 2.242, 7.523], [1.044, 9.184, 8.134], [6.804, 9.99, 9.038], [2.285, 9.039, 1.613], [0.751, 2.79, 4.677], [1.528, 7.603, 4.039], [6.033, 8.757, 5.664], [0.503, 6.433, 1.624], [9.312, 0.266, 9.499], [0.54, 4.684, 8.821], [2.928, 5.011, 10.846], [9.7, 5.642, 4.679], [7.784, 6.877, 6.87], [7.392, 7.434, 10.402], [4.924, 3.214, 0.15], [4.152, 0.119, 2.212], [5.885, 5.785, 0.951], [9.143, 8.509, 4.482], [1.379, 0.694, 2.174], [9.157, 2.647, 5.027], [1.098, 7.126, 10.156], [9.591, 11.065, 3.585], [5.74, 9.29, 0.729], [3.268, 2.21, 6.572], [9.011, 9.951, 7.066], [3.679, 6.562, 2.152], [2.912, 6.279, 8.276], [5.433, 7.428, 8.174], [1.956, 4.223, 2.602], [7.381, 4.072, 3.249], [10.247, 8.584, 0.725], [9.59, 5.803, 10.748], [6.012, 3.477, 8.527], [7.485, 6.557, 4.282], [3.421, 9.36, 9.194], [0.226, 9.614, 5.93], [5.059, 6.155, 5.712], [9.494, 1.685, 0.809], [0.518, 10.477, 10.531], [3.539, 2.401, 3.94], [0.601, 3.733, 0.389], [3.268, 8.925, 6.512], [2.61, 4.798, 5.398], [6.558, 3.397, 5.966], [8.847, 3.602, 7.815], [7.634, 4.323, 10.678], [7.453, 1.083, 7.241], [2.193, 11.029, 5.181], [10.304, 7.253, 6.716], [6.683, 9.786, 3.12], [4.169, 8.644, 3.713], [2.835, 0.212, 10.811], [6.684, 0.932, 1.194], [2.704, 2.858, 9.158], [4.866, 0.041, 5.252], [8.213, 6.443, 1.864], [6.912, 1.362, 3.918], [9.929, 4.303, 2.468]]}}, "run_times": ["r²SCAN response to a field in our DFT code, 8 runs (97 to 102 atoms): 28 to 37 s each on one H100.", "r²SCAN+rVV10 relaxation in our DFT code, 4 runs (97 to 102 atoms): 57 to 161 s each on 8 vCPUs (AMD EPYC, Intel Xeon).", "r²SCAN+rVV10 force constants in our DFT code, along moves proposed by the learned potential PET-MAD-S 1.6, 4 runs (97 to 102 atoms): 149 to 750 s each on 8 vCPUs (AMD EPYC, Intel Xeon)."]}